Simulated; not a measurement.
{"formula": "HgPdTeO6", "space_group": "P-31c", "property": "relaxed structure and formation energy", "method": {"name": "r²SCAN", "program": "our DFT code", "known_error": "On oxides and halides in our tests, it missed measured formation enthalpies by 0.07 eV per atom and volumes by 1% on average. Its competing phases and elements may have used any of our builds. Put on one zero, their energies agreed within 0.13 meV per atom in nine of ten, but about one magnetic run in fifty ended in another state."}, "notes": ["A learned potential took the relaxation's first steps, and DFT finished it. No distortion of lower symmetry was looked for, except any that an order of spins or orbitals brings, so the crystal may be unstable against one.", "The values with spin–orbit coupling rest on a further run, with no atom moved. All the others leave it out. In our tests on six compounds, our DFT code and VASP differed by 0.01 eV per atom on average in the coupling's effect on the formation energy.", "The hull is built from a list of measured and predicted phases of these elements, in the same method. Most of those were relaxed by a learned potential and then loosely by DFT, which in a few left the potential's cell as it was.", "In our tests the cohesive energies of 22 transition metals missed by 0.4 eV per atom on average, and a compound carries its elements' errors in proportion.", "Our list of phases has no other structure of this formula, so none was compared.", "In our tests on compounds of Rh, Ir, Pd, Pt or Au with oxygen or a halogen, the gap in r²SCAN was typically 30 to 50% narrower than HSE06's, which may itself be too wide."], "structure": {"cell": {"a": 5.192, "c": 9.891}, "sites": [["Hg", "2b", 0, 0, 0], ["Pd", "2c", "1/3", "2/3", 0.25], ["Te", "2d", "2/3", "1/3", 0.25], ["O", "12i", 0.0078, 0.3711, 0.6413]], "relaxed_in": "r²SCAN", "before_relaxation": {"source": "a calculated one from the Alexandria database", "space_group": "P-31c", "cell": {"a": 5.273, "c": 10.044}, "sites": [["Hg", "2b", 0, 0, 0], ["Pd", "2c", "1/3", "2/3", 0.25], ["Te", "2d", "2/3", "1/3", 0.25], ["O", "12i", 0.0081, 0.3731, 0.6407]]}}, "values": {"formation_energy_eV_per_atom": -0.74, "energy_above_hull_meV_per_atom": 0, "cohesive_energy_eV_per_atom": 3.39, "band_gap_eV": 1.69, "gap_is_direct": false, "least_direct_gap_eV": 1.79, "density_g_per_cm3": 7.63, "volume_Å3_per_atom": 12.83, "magnetic_order": "none", "formation_energy_with_spin_orbit_eV_per_atom": -0.729, "band_gap_with_spin_orbit_eV": 1.67, "least_direct_gap_with_spin_orbit_eV": 1.75, "dimensions_of_bonding": 3, "is_polar": false, "nearest_neighbours_Å": {"Te–O": 1.94, "Pd–O": 2.0, "Hg–O": 2.36}, "neighbours": {"Hg": "6 O at 2.36 Å [HgO₆ octahedron]", "Pd": "6 O at 2.00 Å [PdO₆ octahedron, angles 80 to 94°]", "Te": "6 O at 1.94 Å [TeO₆ octahedron, angles 82 to 94°]", "O": "1 Te at 1.94 Å, 1 Pd at 2.00 Å (Te–O–Pd 99°) and 1 Hg at 2.36 Å"}, "shortest_distances_of_other_pairs_Å": {"Hg–Pd": 3.89}, "lowest_mixture_of_other_formulas": [{"formula": "HgTeO4", "space_group": "P2_1/c", "share_of_atoms": 0.444, "formation_energy_eV_per_atom": -0.825, "structure_is_by_analogy": true}, {"formula": "HgPd3O6", "space_group": "Cmmm", "share_of_atoms": 0.37, "formation_energy_eV_per_atom": -0.548, "structure_is_from": "OQMD"}, {"formula": "TeO3", "space_group": "R-3c", "share_of_atoms": 0.148, "formation_energy_eV_per_atom": -0.932, "structure_is_from": "the Materials Project"}, {"formula": "O2", "space_group": "C2/m", "share_of_atoms": 0.037, "formation_energy_eV_per_atom": -0.028, "structure_is_from": "the Materials Project"}], "energy_above_that_mixture_meV_per_atom": -31}, "notes_on_the_results": {"notes": ["Through its 6 O, Hg shares corners with 6 Pd and 6 Te. Through its 6 O, Pd shares edges with 3 Te, and corners with 6 Hg. Through its 6 O, Te shares edges with 3 Pd, and corners with 6 Hg.", "The formation energy is relative to solid Hg, fcc Pd (ferromagnetic in r²SCAN, unlike the real metal; the moments lower that metal by about 10 meV per Pd atom), trigonal Te and O₂ molecules.", "The relaxed crystal is itself among the listed phases, one from Alexandria.", "No moments survive from a start with parallel spins.", "The band gap is indirect, from a point near k = (0.55, −0.27, 0.45) to Γ. The least direct gap lies at Γ. Here k is in the reciprocal axes of the conventional cell."]}, "run_times": {"relaxation_and_ground_state": ["The learned potential PET-MAD, first guess at the structure, which DFT may not use (18 atoms): 14 s on 4 vCPUs (Intel Xeon).", "Our DFT code, r²SCAN single point, 3 runs (18 atoms): from 15 s (48 k-points, spin-polarised) to 35 s (196 k-points) on 4 vCPUs (Intel Xeon), summing to 67 s.", "Our DFT code, r²SCAN relaxation (18 atoms, 48 k-points, 6 steps): 19 s on 4 vCPUs (Intel Xeon).", "Our DFT code, r²SCAN single point with band energies (18 atoms, 48 k-points, bands at 52 k-points): 4 s on 16 vCPUs (AMD EPYC).", "Our DFT code, r²SCAN single point with band energies, 2 runs (18 atoms, 48 k-points): 14 s (bands at 15 k-points) and 27 s (bands at 21 k-points) on 4 vCPUs (Intel Xeon).", "Our DFT code, r²SCAN+SOC single point with band energies (18 atoms, 32 k-points, bands at 11 k-points): 11 s on 16 vCPUs (Intel Xeon).", "Together these used 13 vCPU-minutes."]}}